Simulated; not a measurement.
{"formula": "Ge5Si11", "space_group": "P1", "property": "point defect", "of": {"defect": "In on Ge's site", "site": ["Ge", "1a", 0.4946, 0.4347, 0.6924]}, "method": {"name": "DD-RSH-CAM supercell at one k-point, with the atoms held where r²SCAN left them after a search in PBEsol, and corrected for its size", "program": "VASP 6.6.1, with our DFT code for the band gap and the permittivities, and pydefect 0.10.1 for the correction", "known_error": "Four deep acceptors' levels were 0.4 to 1.2 eV deeper than measured."}, "notes": ["Only the nearest neighbours are listed, so longer bonds may be left out."], "caution": "Some of these results are doubtful; see the notes after them.", "structure": {"cell": {"a": 6.746, "b": 10.303, "c": 10.304, "alpha": 81.78, "beta": 83.73, "gamma": 70.9}, "sites": [["Ge", "1a", 0, 0, 0], ["Ge", "1a", 0.0012, 0.2508, 0.2502], ["Ge", "1a", 0.0026, 0.8747, 0.3741], ["Ge", "1a", 0.3693, 0.6746, 0.7389], ["Ge", "1a", 0.3714, 0.4253, 0.4812], ["Ge", "1a", 0.3719, 0.0438, 0.6136], ["Ge", "1a", 0.4946, 0.4347, 0.6924], ["Ge", "1a", 0.5025, 0.1852, 0.4356], ["Ge", "1a", 0.8723, 0.7317, 0.5513], ["Ge", "1a", 0.8784, 0.3564, 0.674], ["Si", "1a", 0.0007, 0.6251, 0.1264], ["Si", "1a", 0.0001, 0.375, 0.8794], ["Si", "1a", 0.3711, 0.2931, 0.8656], ["Si", "1a", 0.3738, 0.547, 0.1103], ["Si", "1a", 0.3793, 0.17, 0.2312], ["Si", "1a", 0.3799, 0.7965, 0.3584], ["Si", "1a", 0.379, 0.9192, 0.9876], ["Si", "1a", 0.4967, 0.8105, 0.562], ["Si", "1a", 0.4994, 0.3132, 0.0637], ["Si", "1a", 0.4984, 0.0608, 0.8182], ["Si", "1a", 0.5018, 0.9369, 0.188], ["Si", "1a", 0.502, 0.5654, 0.3093], ["Si", "1a", 0.5016, 0.6868, 0.9424], ["Si", "1a", 0.8707, 0.2367, 0.0467], ["Si", "1a", 0.8692, 0.9836, 0.7971], ["Si", "1a", 0.8729, 0.8577, 0.1716], ["Si", "1a", 0.8732, 0.4874, 0.2966], ["Si", "1a", 0.874, 0.608, 0.9261], ["Si", "1a", 0.878, 0.1089, 0.4239], ["Si", "1a", 0.9922, 0.7503, 0.7564], ["Si", "1a", 0.9958, 0.4991, 0.4983], ["Si", "1a", 0.9956, 0.1209, 0.6269]], "relaxed_in": "r²SCAN", "starting_structure": "a calculated one from the Open Quantum Materials Database"}, "values": {"host_band_gap_eV": 1.0, "stable_charges": [0, -1], "transition_levels": [{"charges": "0/-1", "above_valence_band_eV": null, "below_conduction_band_eV": null}]}, "ground_state": {"method": "r²SCAN", "program": "our DFT code", "energy_above_hull_meV_per_atom": 7, "magnetic_order": "none"}, "notes_on_the_results": {"notes": ["Charges from +1 to −1 were calculated, in a supercell of 64 atoms whose images lie 10.3 Å apart. There, at one mean-value k-point, away from Γ, VASP relaxed eight defect structures with PBEsol, and then, with r²SCAN, the best at each charge that the defect held. A relaxation stops, often at its first step in the second functional, once it is predicted to gain under 4 meV more in the first or 8 meV in the second, and that gain is counted. One that runs out of steps may have up to 50 meV left. The size correction (after Kumagai and Oba) uses a static permittivity of 12.6 to 12.7 by axis. Of three sites it is on the one that is lowest at a charge of −1, by 0.15 and 0.16 eV in PBEsol. Its other charges were started only there, and on another site its levels may differ. Of the ten sites that Ge has, only three were calculated.", "VASP then ran DD-RSH-CAM on two of the defect's structures and on the perfect cell, with the atoms held. Those are the states that were stable in r²SCAN or might become so, and the hybrid hasn't tested any other charge. The valence-band top is the perfect cell's highest level, moved by r²SCAN's step from its k-point to the true top, and the gap of 1.0 eV is DD-RSH-CAM's by our DFT code. DD-RSH-CAM's share of exact exchange falls from 100% at short range to 8% at long range, which is the inverse of the crystal's electronic permittivity, and is half way between at 0.4 Å.", "A carrier is widely spread in the hybrid. In so small a cell its exchange with itself and the size correction then make its level too deep, so that isn't settled. In our tests such acceptors came out 0.15 to 0.35 eV deeper than measured.", "As the Fermi level rises through the gap, the defect's charge goes from 0 to −1. (0/−1) isn't settled, and came out 0.23 eV above the valence-band top and 0.78 eV below the conduction-band bottom. No positive state was found to be stable in the gap.", "Counting from the valence-band top, the study from r²SCAN's energies, in HSE06's gap of 1.1 eV, has (0/−1) shallow, about 0.03 eV from the valence-band top by a hydrogen-like model.", "At a charge of −1, it has 1 Si at 2.53 Å and 3 Ge at 2.55 Å, where Ge had 1 Si at 2.39 Å and 3 Ge at 2.44 Å. At a charge of 0, with one unpaired electron, it has 3 Ge at 2.54 to 2.58 Å and 1 Si at 2.55 Å, where Ge had 1 Si at 2.39 Å and 3 Ge at 2.44 Å.", "At a charge of 0 a carrier has a wide orbital, which in so small a cell gains up to 0.14 eV too much by exchange with itself, so it may be bound that much less.", "The remaining notes are on the crystal's structure and ground state.", "At its size, the gap in r²SCAN is typically 20 to 40% too narrow, by our tests, and can be under half the real one."]}, "run_times": {"this_property": ["Our DFT code, r²SCAN DFPT permittivity and Born charges with their ground state (32 atoms, 40 k-points, 105-point k-mesh for the density and further k-points of its own for the field's response): 18 min on 16 vCPUs (AMD EPYC).", "Our DFT code, RPA@r²SCAN dielectric matrix at one q-point with its ground state (32 atoms, 2 k-points, 2,788 empty bands, 100 eV screening cutoff): 4.7 min on 16 vCPUs (AMD EPYC).", "Our DFT code, DD-RSH-CAM single point (32 atoms, 16 k-points): 5.8 min on 32 vCPUs (AMD EPYC).", "Our DFT code, DD-RSH-CAM's screened stand-in single point with band energies (32 atoms, 16 k-points, bands at 7 k-points): 11 min on 32 vCPUs (AMD EPYC).", "Our DFT code, r²SCAN single point (32 atoms, 18 k-points): 14 s on 16 vCPUs (AMD EPYC).", "Our DFT code, HSE06 single point with band energies (32 atoms, 16 k-points, bands at 7 k-points): 7.6 min on 32 vCPUs (AMD EPYC).", "Our DFT code, r²SCAN single point with band energies (32 atoms, 32 k-points, bands at 4 k-points): 20 s on 16 vCPUs (AMD EPYC).", "Our DFT code, r²SCAN DFPT Γ-point phonons, permittivity and Born charges with their ground state (32 atoms, 40 k-points, 105-point k-mesh for the density and further k-points of its own for the field's response): 24 min on 16 vCPUs (AMD EPYC).", "pydefect, finite-size charge corrections, 8 runs: 2 to 3 s each on 4 vCPUs (AMD EPYC), summing to 22 s.", "Its runs, timed or not, include those on the perfect crystal, and the semilocal search for the defect's structures."]}}